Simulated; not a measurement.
{"formula": "Pd2OCl2", "space_group": "I4_1/amd", "property": "band gap", "method": {"name": "HSE06, without phonons or spin–orbit coupling, but for the values that name the coupling", "program": "our DFT code", "known_error": "We have no test on such crystals, and in our tests on nine compounds of Pd, Pt or Ir without moments, none an oxide, fluoride or chloride, HSE06 missed the measured gap by 0.3 eV on average, either way."}, "notes": ["HSE06's band edges were sought on its k-mesh, at points where the ground state's bands lie at or near their edges, and where its own levels pointed to a narrower gap. So a place that symmetry doesn't fix is usually taken from those bands, and is only rough.", "Coordinates of k are in the reciprocal axes of the conventional cell."], "structure": {"origin_choice": 2, "cell": {"a": 6.368, "c": 9.879}, "sites": [["Pd", "8c", 0, 0, 0], ["O", "4a", 0, 0.75, 0.125], ["Cl", "8e", 0, 0.25, 0.1735]], "relaxed_in": "r²SCAN", "starting_structure": "a calculated one from the Materials Project"}, "values": {"band_gap_eV": 2.49, "gap_type": "indirect", "valence_top_at": "zone-boundary point k = (0, 0, 1)", "conduction_bottom_at": "near k = (0.4, 0, 0)", "least_direct_gap_eV": 2.73, "least_direct_gap_at": "near k = (0.4, 0, 0)", "band_gap_with_spin_orbit_eV": 2.49}, "ground_state": {"method": "r²SCAN", "program": "our DFT code", "energy_above_hull_meV_per_atom": 26, "band_gap_eV": 1.04, "magnetic_order": "none"}, "repeats": [{"of": "relaxation and ground state", "report": ["VASP relaxed Pd₂OCl₂ again in r²SCAN, from our DFT code's structure but with its own starting spins, with VASP's own PAW files and energies of the elements. Our DFT code's values are in brackets.", "It has space group I4_1/amd, with a = 6.368 Å (6.368 Å), c = 9.879 Å (9.879 Å), and no atom shifted by more than 0.002 Å within the cell.", "Formation energy: −0.612 eV per atom (−0.610).", "Volume: 20.03 Å³ per atom (20.03).", "Gap in HSE06: 2.50 eV (2.49).", "Gap in r²SCAN: 1.04 eV (1.04).", "For the gap, VASP ran HSE06 on a coarse k-mesh. Its gap is corrected by the change in our DFT code's from that mesh to the ground state's, which is under 0.01 eV."], "run_times": {"this_calculation": ["The learned potential PET-OMat, finite-difference Hessian to precondition DFT's relaxation (10 atoms): 7 s on 4 vCPUs (Intel Xeon).", "Our DFT code, HSE06 single point with band energies (10 atoms, 16 k-points, bands at 2 k-points): 12 s on 16 vCPUs (AMD EPYC)."]}}, {"of": "a study of the band edges with spin–orbit coupling", "report": ["VASP calculated the crystal again in r²SCAN with spin–orbit coupling, self-consistently and with no atom moved. VASP's levels were taken at the k-points of our DFT code's edges. The bands without the coupling are our DFT code's.", "Band gap with the coupling: 1.04 eV, indirect, from the zone-boundary point k = (0, 0, 1) to a point near k = (0.37, 0, 0). Here k is in the reciprocal axes of the conventional cell.", "Without the coupling, neither edge is a threefold level that lies clear of the other bands, so no split-off energy is given.", "The crystal has an inversion, which with time reversal keeps every level twofold, so no band's spins are split."]}], "notes_on_the_results": {"notes": ["Spin–orbit coupling doesn't change the gap in r²SCAN on this structure, and so is taken not to change HSE06's."]}, "run_times": {"this_property": ["Our DFT code, HSE06 single point with band energies (10 atoms, 75 k-points, bands at 6 k-points): 40 s on 16 vCPUs (AMD EPYC).", "Our DFT code, r²SCAN+SOC single point with band energies (10 atoms, 75 k-points, with a search for the band edges over many further k-points): 12 s on 16 vCPUs (AMD EPYC).", "Together these used 14 vCPU-minutes.", "Of these, the runs added for a study of the band edges with spin–orbit coupling (methods run: r²SCAN+SOC) used 3.2 vCPU-minutes.", "A calculation may also rest on runs that weren't added for it."]}}